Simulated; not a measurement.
{"material": "amorphous SiO₂/largely crystalline HfO₂ with an oxide layer of 75% Y and 25% Mg", "family": "dipole layers between amorphous silica and largely crystalline hafnia", "design": {"dopant": "Mg", "codopant": "Y", "share": 75}, "added_cations_1e14_per_cm2": {"Mg": 1.81, "Y": 5.44}, "method": "Learned potentials made this structure. NEP89 quenched the two films, and PET-MAD relaxed them, and then, with every mass set to 25 u, melted the middle of the stack at 5000 K, held it at 3200 K for 4.5 ps, cooled it to 1400 K in 9 ps and then to 100 K, and relaxed it. r²SCAN at 500 eV (PAW, Γ point, dipole correction) then relaxed it for up to 12 steps, towards 0.12 eV/Å. Atoms tagged 0 stayed where the potentials put them, and those tagged 2 moved as one body. The undoped stacks' and crystalline oxides' values were calculated beforehand in the DFT code, with the same PAW files. A threshold shift is the vacuum step of a blank, which is the same stack with a layer of HfO₂, less this stack's.", "check_against_measurements": "This method missed its check: for six elements, differences between mean shifts were 0.32 V off, where 0.25 was allowed and predicting no change gives 0.44. That supports a large change's direction, and not its size. The other quantities are unchecked. Measured with Y alone, in other stacks: −0.14 V for 0.1 nm of its oxide, and −0.22 V for 0.7 nm (Zheng et al., IEEE Transactions on Electron Devices, 2022).", "limits": "There is no silicon channel, gate metal or fixed charge, and the layer was put at the interface by hand. The potentials have no explicit long-range electrostatics. PET-MAD's energies favour large dipoles more than r²SCAN's do, so it probably exaggerates differences between layers. The slab's free faces can set its gap. The melt's height is fixed by an assumed volume for each oxide, which the added thickness mostly repeats.", "note": "This is one small glass. Its step scatters from glass to glass by 0.6 to 1.2 V, depending on the layer, so only the mean of many is a prediction. A state's shares are as the DFT code divides it among the atoms, and another division would give other shares.", "zero_of_the_shifts": "The blank only adds HfO₂ to HfO₂, which should shift nothing, yet its vacuum step lies 0.26 ± 0.05 V from that of the stack with no layer, for an unknown cause. So the zero of these shifts is unsure by about that much, and those from the blank were mostly more negative than the measured ones.", "threshold_shift_of_all_cells_V": {"mean": -0.417, "standard_error": 0.074, "cells": 127, "mean_from_the_stack_with_no_layer": -0.151}, "r2SCAN": {"vacuum_step_hafnia_less_silica_eV": -0.534, "slab_gap_eV": 4.128, "highest_filled_state_shares": {"O": 0.95, "Si": 0.01, "Hf": 0.04, "Y": 0.0, "Mg": 0.0}, "lowest_empty_state_shares": {"O": 0.41, "Si": 0.0, "Hf": 0.58, "Y": 0.0, "Mg": 0.0}, "threshold_shift_V": -1.092, "largest_force_left_eV_per_angstrom": 0.085, "dopants": {"Mg": {"effective_coordination_number": 3.77, "oxygen_bond_angstrom": 2.023, "share_of_its_oxygens_on_Si": 0.75, "share_of_its_oxygens_on_Hf": 0.38}, "Y": {"effective_coordination_number": 5.19, "oxygen_bond_angstrom": 2.285, "share_of_its_oxygens_on_Si": 0.79, "share_of_its_oxygens_on_Hf": 0.46}}, "Si_O_Si_bridges": 34, "oxygens_on_one_Si": 28, "O_O_bonds": 0}, "structure_from_the_learned_potentials": {"cell_angstrom": [10.5, 10.5, 29.0], "elements": "O Si O O O O O O O O O O O Si Si Si O O Si Si O O O O Si Si O Si Si O Si O Si O O O O Si O Si Si O O O Si O O O O O Si O O O O O O O Si O Si O Si O O Si Si Si Si O O O O Hf O O O Hf O O O Hf O O Hf O O Hf Hf O O Hf O O O O Hf O O O O Hf Hf O Hf O Hf Hf O Hf O O O Hf O O Hf O O Hf O O O Hf Hf O Hf O O O O Hf Hf O O Hf O O O O O Hf O O Y Mg O Mg O O O Y O Y Y O O O Y O O Y O", "tags": "1001100011101111001100100000111001101100011111010110100111100001110011001211212221112211222111111221212222212112122211212211211122122112211122211111111111111111111", "positions_angstrom": [[4.106, 9.318, 13.524], [8.002, 7.991, 6.124], [7.133, 3.147, 7.495], [7.97, 6.487, 9.578], [6.967, 5.919, 18.324], [8.863, 3.274, 5.587], [6.727, 7.056, 5.738], [1.797, 2.548, 8.574], [9.458, 7.088, 14.55], [5.319, 5.422, 16.436], [5.802, 5.428, 10.516], [3.029, 1.208, 6.66], [10.306, 3.268, 10.434], [3.698, 8.328, 12.326], [8.394, 6.244, 13.637], [6.156, 6.678, 17.113], [7.755, 9.486, 5.462], [6.931, 1.698, 5.238], [4.693, 5.58, 11.705], [1.876, 2.569, 14.472], [6.109, 5.636, 7.87], [7.339, 0.576, 7.599], [0.829, 6.145, 10.514], [2.779, 5.827, 8.476], [5.842, 5.8, 6.283], [6.678, 1.872, 8.366], [9.803, 2.257, 8.043], [6.895, 0.259, 6.04], [4.131, 8.697, 9.457], [2.12, 8.168, 17.997], [1.765, 9.406, 17.018], [10.271, 7.116, 8.255], [10.006, 3.238, 6.724], [0.332, 9.851, 12.19], [9.475, 5.432, 12.515], [5.298, 10.439, 6.042], [3.18, 5.679, 11.069], [7.333, 1.349, 11.386], [10.113, 4.796, 7.17], [2.876, 5.554, 6.876], [8.895, 7.682, 8.914], [7.097, 1.982, 9.903], [7.542, 2.543, 12.469], [4.211, 9.213, 11.009], [9.955, 10.101, 10.88], [5.988, 0.599, 17.188], [8.03, 8.326, 7.709], [4.786, 7.086, 12.389], [1.516, 6.285, 6.291], [8.54, 0.279, 11.405], [7.149, 0.62, 16.0], [4.183, 9.732, 8.208], [4.758, 4.334, 12.668], [0.881, 2.665, 6.075], [4.234, 6.1, 6.152], [9.386, 8.777, 10.017], [3.228, 1.609, 14.129], [2.691, 7.955, 9.584], [2.268, 6.404, 9.884], [3.01, 3.944, 6.683], [10.464, 6.344, 6.832], [6.355, 4.455, 5.468], [4.367, 0.51, 7.246], [7.779, 4.875, 14.329], [0.223, 0.666, 9.888], [6.298, 6.345, 9.298], [2.219, 2.569, 6.994], [7.271, 3.165, 5.882], [0.316, 2.207, 9.333], [5.452, 7.726, 9.291], [9.401, 7.14, 5.825], [5.075, 1.674, 8.148], [6.882, 10.237, 19.627], [9.202, 10.102, 23.334], [4.334, 5.036, 19.152], [1.338, 0.32, 17.752], [5.702, 8.639, 21.94], [9.043, 6.56, 19.303], [2.202, 0.862, 21.754], [2.203, 3.387, 21.942], [7.453, 0.896, 23.71], [5.527, 8.705, 19.554], [3.893, 2.109, 20.183], [0.573, 9.051, 15.918], [7.451, 7.52, 22.23], [3.951, 6.146, 23.701], [8.421, 4.678, 19.714], [3.986, 4.039, 17.362], [2.203, 10.104, 23.335], [3.954, 8.954, 23.761], [9.2, 0.856, 21.751], [4.261, 1.028, 16.055], [7.206, 2.492, 20.123], [10.183, 3.409, 17.884], [0.659, 2.239, 20.14], [7.503, 7.687, 20.161], [9.324, 2.856, 19.526], [3.953, 0.896, 23.705], [2.203, 8.637, 21.943], [2.978, 9.916, 16.013], [5.703, 6.113, 21.749], [0.632, 4.893, 16.472], [3.952, 2.271, 22.234], [9.202, 3.382, 21.945], [5.702, 4.856, 23.33], [7.449, 3.706, 23.76], [3.951, 7.523, 22.232], [9.165, 8.042, 16.302], [7.451, 8.954, 23.757], [2.361, 6.638, 19.282], [9.8, 6.282, 17.34], [0.454, 3.703, 23.76], [3.931, 7.558, 20.166], [5.703, 10.105, 23.334], [9.204, 8.633, 21.942], [0.45, 6.144, 23.71], [5.53, 1.332, 19.242], [2.201, 5.163, 17.859], [9.206, 6.106, 21.749], [9.074, 9.932, 19.767], [2.197, 6.111, 21.751], [3.953, 3.706, 23.76], [0.539, 10.017, 20.108], [2.083, 0.752, 19.67], [0.452, 7.517, 22.235], [2.196, 7.88, 12.63], [6.242, 4.519, 19.672], [1.337, 3.548, 13.282], [0.453, 8.953, 23.762], [7.452, 6.147, 23.702], [9.073, 1.05, 18.606], [2.202, 4.855, 23.333], [7.451, 2.269, 22.236], [0.458, 6.913, 19.983], [2.228, 3.34, 15.892], [0.453, 2.268, 22.234], [5.702, 3.388, 21.94], [8.366, 10.044, 15.991], [5.874, 3.278, 18.159], [10.055, 3.586, 15.389], [5.705, 0.862, 21.753], [9.202, 4.854, 23.334], [0.45, 0.894, 23.706], [5.117, 2.872, 15.508], [1.297, 5.834, 12.955], [6.801, 3.929, 15.895], [7.261, 7.345, 16.136], [9.718, 5.105, 10.508], [3.721, 1.958, 17.683], [1.393, 5.93, 15.03], [7.435, 7.355, 12.973], [6.286, 9.206, 13.182], [5.321, 7.888, 17.778], [5.313, 2.412, 13.345], [10.036, 1.614, 16.583], [7.859, 2.085, 15.872], [0.758, 1.336, 14.644], [6.026, 0.595, 11.975], [1.634, 9.813, 13.947], [6.086, 0.362, 14.743], [4.164, 10.207, 19.349], [9.398, 3.346, 13.421], [9.153, 8.538, 18.347]]}, "structure_after_r2SCAN": {"cell_angstrom": [10.5, 10.5, 29.0], "elements": "O Si O O O O O O O O O O O Si Si Si O O Si Si O O O O Si Si O Si Si O Si O Si O O O O Si O Si Si O O O Si O O O O O Si O O O O O O O Si O Si O Si O O Si Si Si Si O O O O Hf O O O Hf O O O Hf O O Hf O O Hf Hf O O Hf O O O O Hf O O O O Hf Hf O Hf O Hf Hf O Hf O O O Hf O O Hf O O Hf O O O Hf Hf O Hf O O O O Hf Hf O O Hf O O O O O Hf O O Y Mg O Mg O O O Y O Y Y O O O Y O O Y O", "tags": "1001100011101111001100100000111001101100011111010110100111100001110011001211212221112211222111111221212222212112122211212211211122122112211122211111111111111111111", "positions_angstrom": [[4.512, 9.395, 13.49], [8.002, 7.991, 6.124], [7.133, 3.147, 7.495], [7.985, 6.486, 9.555], [7.304, 6.203, 17.937], [8.863, 3.274, 5.587], [6.727, 7.056, 5.738], [1.797, 2.548, 8.574], [9.829, 7.103, 14.275], [5.565, 5.709, 16.155], [5.832, 5.398, 10.478], [3.029, 1.208, 6.66], [10.348, 3.244, 10.439], [3.998, 8.422, 12.33], [8.591, 6.333, 13.461], [6.464, 6.959, 16.742], [7.755, 9.486, 5.462], [6.931, 1.698, 5.238], [4.754, 5.633, 11.682], [2.121, 2.846, 14.185], [6.109, 5.636, 7.87], [7.339, 0.576, 7.599], [0.894, 6.246, 10.482], [2.779, 5.827, 8.476], [5.842, 5.8, 6.283], [6.678, 1.872, 8.366], [9.803, 2.257, 8.043], [6.895, 0.259, 6.04], [4.196, 8.718, 9.454], [2.456, 8.416, 17.702], [2.046, 9.641, 16.742], [10.271, 7.116, 8.255], [10.006, 3.238, 6.724], [0.431, 9.837, 12.12], [9.562, 5.489, 12.324], [5.298, 10.439, 6.042], [3.256, 5.802, 11.053], [7.469, 1.386, 11.34], [10.113, 4.796, 7.17], [2.876, 5.554, 6.876], [8.895, 7.682, 8.914], [7.175, 2.002, 9.866], [7.738, 2.613, 12.365], [4.34, 9.288, 10.96], [10.026, 10.081, 10.837], [6.314, 0.903, 17.018], [8.03, 8.326, 7.709], [4.981, 7.117, 12.332], [1.516, 6.285, 6.291], [8.64, 0.284, 11.385], [7.439, 0.884, 15.796], [4.183, 9.732, 8.208], [4.808, 4.405, 12.651], [0.881, 2.665, 6.075], [4.234, 6.1, 6.152], [9.409, 8.778, 9.996], [3.428, 1.796, 13.92], [2.747, 8.01, 9.546], [2.338, 6.473, 9.873], [3.01, 3.944, 6.683], [10.464, 6.344, 6.832], [6.355, 4.455, 5.468], [4.367, 0.51, 7.246], [7.937, 5.021, 14.182], [0.271, 0.644, 9.831], [6.324, 6.344, 9.291], [2.219, 2.569, 6.994], [7.271, 3.165, 5.882], [0.333, 2.191, 9.319], [5.496, 7.731, 9.26], [9.401, 7.14, 5.825], [5.075, 1.674, 8.148], [7.338, 10.516, 19.363], [9.631, 10.437, 22.985], [4.691, 5.372, 18.864], [1.635, 0.577, 17.434], [6.13, 8.974, 21.591], [9.447, 6.87, 19.006], [2.631, 1.196, 21.405], [2.631, 3.722, 21.593], [7.881, 1.231, 23.36], [5.953, 8.998, 19.204], [4.341, 2.462, 19.864], [0.854, 9.289, 15.625], [7.88, 7.855, 21.881], [4.379, 6.481, 23.352], [8.785, 5.003, 19.382], [4.273, 4.302, 17.102], [2.631, 10.439, 22.986], [4.382, 9.289, 23.412], [9.629, 1.191, 21.402], [4.508, 1.262, 15.905], [7.634, 2.808, 19.795], [10.554, 3.735, 17.613], [1.088, 2.586, 19.796], [7.884, 7.948, 19.814], [9.717, 3.18, 19.242], [4.381, 1.231, 23.356], [2.631, 8.972, 21.594], [3.256, 10.149, 15.744], [6.131, 6.448, 21.4], [0.962, 5.19, 16.23], [4.38, 2.606, 21.886], [9.63, 3.717, 21.596], [6.131, 5.19, 22.982], [7.878, 4.041, 23.411], [4.379, 7.857, 21.883], [9.483, 8.271, 15.985], [7.88, 9.289, 23.408], [2.783, 6.9, 19.006], [10.116, 6.58, 17.047], [0.882, 4.038, 23.411], [4.362, 7.876, 19.822], [6.132, 10.44, 22.985], [9.632, 8.968, 21.593], [0.878, 6.479, 23.361], [5.995, 1.619, 19.032], [2.531, 5.398, 17.631], [9.634, 6.441, 21.4], [9.533, 10.253, 19.435], [2.625, 6.445, 21.402], [4.381, 4.04, 23.411], [0.974, 10.363, 19.776], [2.535, 1.127, 19.298], [0.88, 7.852, 21.886], [2.454, 8.12, 12.612], [6.604, 4.867, 19.337], [1.581, 3.868, 13.048], [0.881, 9.288, 23.413], [7.88, 6.482, 23.352], [9.465, 1.384, 18.3], [2.63, 5.189, 22.984], [7.88, 2.604, 21.886], [0.86, 7.229, 19.667], [2.423, 3.54, 15.65], [0.881, 2.603, 21.885], [6.13, 3.723, 21.591], [8.567, 10.226, 15.636], [6.197, 3.573, 17.868], [10.316, 3.964, 15.129], [6.133, 1.197, 21.404], [9.631, 5.188, 22.985], [0.878, 1.229, 23.357], [5.304, 3.114, 15.371], [1.284, 6.205, 12.939], [7.046, 4.134, 15.74], [7.549, 7.616, 15.714], [9.863, 5.117, 10.415], [3.87, 2.216, 17.478], [1.884, 6.233, 14.913], [7.702, 7.507, 12.813], [6.66, 9.344, 13.277], [5.71, 8.221, 17.412], [5.539, 2.542, 13.213], [10.409, 1.974, 16.319], [8.185, 2.323, 15.646], [0.923, 1.655, 14.281], [6.169, 0.66, 11.944], [1.923, 10.107, 13.709], [6.292, 0.674, 14.619], [4.598, 10.522, 19.067], [9.649, 3.427, 13.221], [9.524, 8.849, 17.993]]}, "run_times": ["melt and quench of 2 cells with the learned potential PET-MAD, 64 runs (163 atoms): 2,088 to 6,359 s each on 4 vCPUs (AMD EPYC, Intel Xeon).", "r²SCAN relaxation, 127 runs (163 atoms): 118 to 863 s each on 16 vCPUs (AMD EPYC, Intel Xeon).", "HSE06 single point, 4 runs (163 atoms): 732 to 803 s each on 16 vCPUs (AMD EPYC, Intel Xeon)."]}